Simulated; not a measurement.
{"formula": "Rb2AgPS4", "space_group": "P-1", "property": "band gap", "method": {"name": "HSE06, without phonons or spin–orbit coupling, but for the values that name the coupling", "program": "dft", "known_error": "In our tests on 80 compounds of Cu or Ag, HSE06 missed the measured gap by 0.35 eV on average, and was usually too narrow."}, "notes": ["Coordinates of k are in the reciprocal axes of the conventional cell."], "values": {"band_gap_eV": 3.45, "gap_type": "indirect", "valence_top_at": "zone-boundary point k = (0, 0, 0.5)", "conduction_bottom_at": "Γ", "least_direct_gap_eV": 3.52, "least_direct_gap_at": "Γ", "band_gap_with_spin_orbit_eV": 3.44}, "measured": ["Measured: band gap 2.6 eV (298 K, diffuse reflectance)."], "structure": {"cell": {"a": 6.608, "b": 6.846, "c": 10.895, "alpha": 95.13, "beta": 107.68, "gamma": 111.35}, "sites": [["Rb", "2i", 0.0587, 0.0204, 0.3102], ["Rb", "2i", 0.3487, 0.7309, 0.1023], ["Ag", "2i", 0.2845, 0.5911, 0.4147], ["P", "2i", 0.3668, 0.6441, 0.7338], ["S", "2i", 0.0732, 0.5599, 0.7841], ["S", "2i", 0.3419, 0.3689, 0.6233], ["S", "2i", 0.3439, 0.2305, 0.0989], ["S", "2i", 0.374, 0.8687, 0.62]], "relaxed_in": "r²SCAN+rVV10", "starting_structure": "a calculated one from the Materials Project"}, "ground_state": {"method": "r²SCAN+rVV10", "program": "dft", "energy_above_hull_meV_per_atom": 0, "band_gap_eV": 2.68, "magnetic_order": "none"}, "notes_on_the_results": {"notes": ["The gap with spin–orbit coupling is HSE06's, less the 0.01 eV that the coupling takes from the gap in r²SCAN on this structure."]}, "run_times": {"this_property": ["HSE06 single point with band energies (16 atoms, 24 k-points, bands at 4 k-points): 15 s on 32 vCPUs (AMD EPYC).", "r²SCAN single point (16 atoms, 24 k-points): 20 s on 4 vCPUs (AMD EPYC).", "r²SCAN single point (16 atoms, 90 k-points): 12 s on 16 vCPUs (AMD EPYC).", "r²SCAN single point with band energies, 2 runs (16 atoms, 24 k-points): 9 s (bands at 52 k-points) and 20 s (bands at 107 k-points) on 16 vCPUs (AMD EPYC).", "r²SCAN single point with band energies (16 atoms, 24 k-points, bands at 15 k-points): 41 s on 4 vCPUs (AMD EPYC).", "r²SCAN+SOC single point with band energies (16 atoms, 24 k-points, with a search for the band edges over many further k-points): 21 s on 16 vCPUs (AMD EPYC).", "Together these used 29 vCPU-minutes.", "Of these, the runs added for a study of the band edges with spin–orbit coupling (methods run: r²SCAN, r²SCAN+SOC) used 21 vCPU-minutes.", "A calculation may also rest on runs that weren't added for it."]}}